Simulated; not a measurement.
{"formula": "KInO", "space_group": "C2/m", "property": "core-level shift in X-ray photoemission", "of": {"line": "In 3d", "reference": "indium, in space group 139"}, "method": {"name": "r²SCAN without spin–orbit coupling, with a core electron taken out of one atom in a supercell of 36 atoms, and the valence electrons relaxed (ΔSCF). Our own script subtracts the reference crystal's result", "program": "VASP 6.6.1, with our DFT code and pydefect 0.10.1 for a charged supercell's images", "known_error": "In our tests on 16 lines of oxides with a gap, 11 shifts were 0.4 to 1.5 eV above the measured ones, by 1.1 on average, and the others, which were Ti's and those of the narrow-gap Bi₂O₂Se, were up to 0.8 below them."}, "notes": ["The hole leaves the supercell charged. The screening part includes a correction of +0.41 eV for its periodic images, with the electrons' permittivity of 4.7 to 6.4 that our DFT code gives in r²SCAN.", "Counted from the valence band's top, as the known error's measurements of such crystals are too, a shift tells as much of that top as of the atom's charge. Counted from the Fermi level, as most spectra are, the line would lie higher by up to that top's real distance from the conduction band. The top is r²SCAN's, whose error differs between kinds of state, so a small shift between two crystals with unlike tops may be the functional's.", "A positive shift is a higher binding energy than the reference's. The initial-state part is from the level's depth in the ground state, and the screening part is positive where the hole is screened less well than in the reference. Satellites, vibrations and surfaces are left out.", "The level's depth is from the crystal's own cell, and the screening part from two runs of the supercell with the same settings, with the hole and without. There the hole's atom is a species of its own, and the others may have softer PAW files.", "The reference was calculated at its measured structure.", "The remaining notes are on the crystal's structure and ground state.", "The gap of an oxide of Zn, Cd, In or tetravalent Sn in r²SCAN+rVV10 is often half the real one."], "structure": {"cell": {"a": 12.972, "b": 3.45, "c": 6.205, "beta": 106.19}, "sites": [["K", "4i", 0.1205, 0, 0.3435], ["In", "4i", 0.3549, 0, 0.149], ["O", "4i", 0.2508, 0, 0.7993]], "relaxed_in": "r²SCAN+rVV10", "starting_structure": "a calculated one, made by putting other elements into a structure from the Materials Project or the Crystallography Open Database and relaxing it with the learned potential PET-OMat"}, "values": {"binding_energy_from_the_valence_band_top_eV": 444.33, "binding_energy_shift_eV": 0.43, "initial_state_part_eV": -0.78, "screening_part_eV": 1.21, "counted_from": "the valence band's top", "reference_counted_from": "the Fermi level"}, "ground_state": {"method": "r²SCAN+rVV10", "program": "our DFT code", "energy_above_hull_meV_per_atom": 44, "magnetic_order": "none"}, "run_times": {"this_property": ["Our DFT code, r²SCAN DFPT permittivity and Born charges with their ground state (6 atoms, 240 k-points, further k-points of its own for the field's response): 23 s on 16 vCPUs (Intel Xeon).", "pydefect, image-charge correction: 1 s on 4 vCPUs (AMD EPYC).", "Its runs, timed or not, include those on its reference."]}}